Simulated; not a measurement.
{"formula": "Bi2(SO4)3", "space_group": "P2_1/c", "property": "refractive index and optical absorption", "method": {"name": "r²SCAN by independent particles, moved to HSE06's gap, without excitons, local fields, phonons or spin–orbit coupling", "program": "dft", "known_error": "In our tests on 54 crystals with direct gaps over 1.2 eV, it missed the refractive index measured below the gap by 3% on average, while Abbe numbers were about a quarter too high, and absorption near the edge was often only half the measured."}, "notes": ["If p, d or f levels of Bi form a band edge, spin–orbit coupling mixes them, which can brighten a weak or forbidden transition, though not one that parity forbids, and can shrink the spread between polarisations.", "The onsets share the error of HSE06's gap. In our tests on 56 compounds of Tl, Pb or Bi, HSE06 without spin–orbit coupling missed the measured gap by 0.5 eV on average, and was usually too wide.", "Coordinates of k are in the reciprocal axes of the conventional cell.", "The remaining notes are on the crystal's structure and ground state.", "With spin–orbit coupling a gap in r²SCAN is usually too narrow, so it needn't be nearer the real one than the gap without."], "caution": "Some of these results are doubtful; see the notes after them.", "structure": {"cell": {"a": 8.814, "b": 9.433, "c": 14.483, "beta": 121.83}, "sites": [["Bi", "4e", 0.155, 0.0406, 0.3829], ["Bi", "4e", 0.3519, 0.0274, 0.1176], ["S", "4e", 0.0527, 0.7596, 0.5083], ["S", "4e", 0.2457, 0.1057, 0.8389], ["S", "4e", 0.4763, 0.6352, 0.8696], ["O", "4e", 0.0229, 0.6201, 0.9352], ["O", "4e", 0.0279, 0.6919, 0.0972], ["O", "4e", 0.0751, 0.1459, 0.0549], ["O", "4e", 0.1032, -0.0023, 0.7914], ["O", "4e", 0.1712, 0.2519, 0.2996], ["O", "4e", 0.2366, 0.7052, 0.5575], ["O", "4e", 0.4016, 0.6406, 0.9394], ["O", "4e", 0.3389, 0.0997, 0.959], ["O", "4e", 0.3771, 0.078, 0.8063], ["O", "4e", 0.3319, 0.095, 0.5663], ["O", "4e", 0.3731, -0.0249, 0.2843], ["O", "4e", 0.4594, 0.7721, 0.8155]], "relaxed_in": "r²SCAN", "starting_structure": "a calculated one from the Materials Project"}, "values": {"refractive_index_at_long_wavelengths": 1.76, "electronic_permittivity": 3.11, "refractive_index_at_589_nm": 1.79, "refractive_index_at_589_nm_by_polarisation": {"at 7° from c": 1.78, "nearly perpendicular to the bc plane": 1.8, "along b": 1.8}, "birefringence_at_long_wavelengths": 0.016, "birefringence_at_589_nm": 0.017, "abbe_number": 38, "onset_of_direct_absorption_at_1_per_μm_eV": 5.74, "onset_above_band_gap_eV": 0.11, "onset_of_direct_absorption_at_10_per_μm_eV": 5.91, "direct_absorption_at_589_nm_per_μm": 0, "efficiency_of_an_ideal_solar_cell_0.5_μm_thick_by_direct_absorption_percent": 0.0}, "ground_state": {"method": "r²SCAN", "program": "dft", "energy_above_hull_meV_per_atom": 20, "magnetic_order": "none"}, "notes_on_the_results": {"notes": ["Every transition is moved up by 0.93 eV, which makes the least direct gap 5.73 eV, as in HSE06. The band gap in HSE06 is 5.63 eV, and without phonons nothing is absorbed between the two.", "The transition across r²SCAN's least direct gap, at a point near k = (0.07, 0, −0.17), is weak: its Kane energy 2|p|²/m is 0.34 eV, as a mean over polarisations. The first transition at that point whose mean Kane energy is 1 eV or more lies 0.34 eV higher.", "Some polarisation reaches 1 per μm at 5.73 eV, and at 5.88 eV all of them do, a spread of 0.15 eV. The first polarisation lies at 12° from c and the last nearly perpendicular to the bc plane, 86° apart.", "Up to 13 eV, the mean ε₂, smoothed by 0.1 eV, has peaks of 3.5 at 7.1 eV and 3.5 at 8.6 eV.", "Spin–orbit coupling, which is left out, narrows the least direct gap by 1.13 eV, and may move the onsets by as much.", "The remaining notes are on the crystal's structure and ground state.", "The crystal's relaxation moved far from the starting structure.", "The crystal lies 20 meV per atom above another structure of this formula, one from the Materials Project in space group C2/c.", "The ground state's band edges weren't searched for again with spin–orbit coupling, so its gap with that may be too wide.", "Without spin–orbit coupling, a wide gap in r²SCAN of an oxide of Bi is typically within about 10% of the measured edge of absorption."]}, "run_times": {"this_property": ["HSE06 single point with band energies (68 atoms, 6 k-points, bands at 7 k-points): 75 s on 32 vCPUs (Intel Xeon).", "r²SCAN single point with independent-particle optics (68 atoms, 24 k-points, 12-point k-mesh for the optics, 452 bands, k·p interpolation between the k-points): 3.3 min on 16 vCPUs (Intel Xeon).", "r²SCAN single point with independent-particle optics (68 atoms, 24 k-points, 1 k-point for the optics, 132 empty bands): 1.7 min on 16 vCPUs (Intel Xeon).", "Together these used 2.0 vCPU-hours."]}}